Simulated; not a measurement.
{"formula": "ZnIn4", "space_group": "I4/mmm", "property": "electric field gradients and quadrupole couplings", "method": {"name": "r²SCAN", "program": "dft", "known_error": "In our tests on 74 crystals, 83 quadrupole couplings of various elements lay typically 10% from the measured ones, and within 25% four times in five, though small ones can be far off."}, "notes": ["The gradients are for atoms at rest. Vzz is the tensor's principal value of largest size. A coupling is the size of eQVzz/h, for the isotope's tabulated quadrupole moment Q (Stone, IAEA, INDC(NDS)-0833, 2021). A site's number counts its element's sites in the structure's order.", "Spin–orbit coupling is left out, which can move the gradients at and beside In. In our tests it moved some heavy elements' by next to nothing, and Bi's in Bi₂Se₃ by over half."], "caution": "Some of these results are doubtful; see the notes after them.", "structure": {"cell": {"a": 3.242, "c": 22.743}, "sites": [["Zn", "2a", 0, 0, 0], ["In", "4e", 0, 0, 0.1947], ["In", "4e", 0, 0, 0.4152]], "relaxed_in": "r²SCAN", "starting_structure": "a calculated one from the Alexandria database"}, "values": {"sites": {"Zn": {"Vzz_1e21_V_per_m2": -0.68, "asymmetry": 0.0, "isotope": "67Zn", "quadrupole_coupling_size_MHz": 2.0, "highest_NQR_line_MHz": 0.599}, "In1": {"Vzz_1e21_V_per_m2": 2.23, "asymmetry": 0.0, "Vzz_axis": "along c", "isotope": "115In", "quadrupole_coupling_size_MHz": 41.6, "highest_NQR_line_MHz": 6.93}, "In2": {"Vzz_1e21_V_per_m2": 1.07, "asymmetry": 0.0, "Vzz_axis": "along c", "isotope": "115In", "quadrupole_coupling_size_MHz": 20.0, "highest_NQR_line_MHz": 3.34}}}, "ground_state": {"method": "r²SCAN", "program": "dft", "energy_above_hull_meV_per_atom": 62, "magnetic_order": "none"}, "notes_on_the_results": {"notes": ["At In1, a coarser mesh of k-points changes the gradient by 7%.", "By Löwdin's projections, In1's p orbital along the axis of Vzz holds 0.53 electrons, and the two across it 0.57 each on average; In2's p orbital along the axis of Vzz holds 0.71 electrons, and the two across it 0.69 each on average. These counts move charge from anions to cations, so they compare only between sites with like neighbours, and to about 0.03 electron. In our tests an imbalance of under 0.2 electron followed the gradient poorly.", "At Zn, a coarser mesh of k-points may change the gradient by up to a quarter, or by 0.04 × 10²¹ V/m² where it is small.", "The remaining notes are on the crystal's structure and ground state.", "The crystal's relaxation began in space group Fmmm with 5 atoms in the primitive cell, and ended within 0.03 Å of the higher symmetry of space group I4/mmm."]}, "run_times": {"this_property": ["r²SCAN single point with electric field gradients (5 atoms, 3,125 k-points): 13 s on 16 vCPUs (AMD EPYC).", "r²SCAN single point with electric field gradients (5 atoms, 1,600 k-points): 19 s on 4 vCPUs (AMD EPYC).", "r²SCAN single point (5 atoms, 675 k-points): 15 s on 4 vCPUs (AMD EPYC).", "Together these used 5.7 vCPU-minutes."]}}